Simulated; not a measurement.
{"formula": "Sr2GeSe2S2", "space_group": "Ama2", "property": "surface energy and band edges", "of": {"face": "(1 1 0)", "termination": "Se, with S at 0.39 Å beneath it as cut"}, "method": {"name": "r²SCAN+rVV10 on a slab, with HSE06 for the band edges that are marked so", "program": "dft", "known_error": "In our tests on ten faces, ionisation energies were on average 0.4 eV off in HSE06 and 0.8 in r²SCAN, and up to 1.1 and 1.7 too low (MgO), and seven faces' affinities 0.3 and 0.4 eV off on average, and up to 0.9 and 1.2; the surface energy is untested."}, "notes": ["The band edges are the crystal's own, and leave out the face's states in the gap.", "The cut breaks 7.7 Sr–Se (3.24 to 3.40 Å) and 5.8 Sr–S (2.94 to 3.11 Å) bonds per nm², for the two new faces together.", "The slab is bare and stoichiometric. A learned potential (PET-OMat) chose its cut and starting positions, from which r²SCAN+rVV10 relaxed it, with its middle held. A reconstruction may have been missed.", "The remaining notes are on the crystal's structure and ground state.", "The gap in r²SCAN+rVV10 is typically 20 to 30% too narrow, by our tests."], "structure": {"cell": {"a": 10.034, "b": 10.278, "c": 7.245}, "sites": [["Sr", "4a", 0, 0, 0], ["Sr", "4b", 0.25, 0.1815, 0.4553], ["Ge", "4b", 0.25, 0.2818, 0.9604], ["Se", "8c", 0.0583, 0.2917, 0.1479], ["S", "4b", 0.25, 0.0867, 0.8275], ["S", "4b", 0.25, 0.4295, 0.7341]], "relaxed_in": "r²SCAN+rVV10", "starting_structure": "a calculated one, made by putting other elements into a structure from the Materials Project or the Crystallography Open Database and relaxing it with the learned potential PET-OMat", "slab": {"atoms": 70, "thickness_A": 17.9, "surface_cell": {"a": 7.24, "b": 14.36, "gamma": 90.0}}}, "values": {"surface_energy_J_per_m2": 0.53, "ionisation_energy_eV": 6.46, "electron_affinity_eV": 3.87, "ionisation_energy_hse06_eV": 6.79, "electron_affinity_hse06_eV": 3.59, "gap_at_face_eV": 2.42, "filled_surface_states_above_valence_top_eV": 0.16, "tensile_surface_stress_averaged_over_directions_N_per_m": 0.7, "outer_atoms_move_out_from_slab_middle_A": {"Se": -0.08}}, "ground_state": {"method": "r²SCAN+rVV10", "program": "dft", "energy_above_hull_meV_per_atom": 0, "magnetic_order": "none"}, "run_times": {"this_property": ["The learned potential PET-OMat, first guess at the structure, which DFT may not use (14 atoms): 10 s on 4 vCPUs (AMD EPYC).", "The learned potential PET-OMat, screening and relaxations of candidate slabs, 4 runs (at most 128 atoms): from 62 s (1 face) to 4.1 min (13 faces) on 16 vCPUs, summing to 8.1 min.", "r²SCAN+rVV10 relaxation in a fixed cell, 8 runs (6 k-points, cell with vacuum): from 29 s (28 atoms, 5 steps) to 98 s (84 atoms, 5 steps) on 16 vCPUs (AMD EPYC), summing to 7.1 min.", "r²SCAN+rVV10 single point, 10 runs (cell with vacuum): from 16 s (28 atoms, 6 k-points) to 55 s (84 atoms, 6 k-points) on 16 vCPUs (AMD EPYC), summing to 5.2 min.", "r²SCAN+rVV10 single point, 8 runs: from 15 s (14 atoms, 30 k-points) to 56 s (28 atoms, 6 k-points, cell with vacuum) on 4 vCPUs, summing to 4.8 min.", "r²SCAN+rVV10 single point with band energies, 4 runs (6 k-points, cell with vacuum): from 49 s (42 atoms, bands at 17 k-points) to 3.0 min (84 atoms, bands at 14 k-points) on 16 vCPUs (AMD EPYC), summing to 7.7 min.", "r²SCAN+rVV10 single point with band energies, 2 runs (14 atoms, bands at 1 k-point): 16 s (18 k-points) and 19 s (32 k-points) on 4 vCPUs (AMD EPYC).", "HSE06 single point with band energies (14 atoms, 32 k-points, bands at 1 k-point): 45 s on 16 vCPUs (AMD EPYC).", "HSE06 single point, 4 runs (cell with vacuum): from 57 s (28 atoms, 4 k-points) to 2.2 min (56 atoms, 4 k-points) on 16 vCPUs (AMD EPYC), summing to 5.2 min.", "Together these used 9.4 vCPU-hours.", "These runs were for 6 cuts of its faces together."]}}